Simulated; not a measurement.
{"formula": "Ni2Hf0.25Ta0.75Al", "space_group": "Fm-3m", "property": "random alloy", "of": {"alloy": "Ni2Hf1-xTaxAl", "x": 0.75}, "method": {"name": "r²SCAN on a special quasirandom cell of 64 atoms, at 0 K and without the entropy of mixing", "program": "The DFT code, and icet 4.0 for the arrangement", "known_error": "We have no test on such alloys, and in our tests on eight alloys of two metals, the mixing energy missed the measured or fitted one by 17 meV per atom on average, and by 48 in Cu–Au."}, "notes": ["Neither end member was found to have moments, and the cell was calculated without spin.", "The cell holds only 4 Hf atoms, so it is a rough stand-in for a random alloy.", "The distances are means over each shared site's 8 nearest atoms."], "values": {"mixing_energy_meV_per_atom": -3.9, "interaction_parameter_eV_per_shared_site": -0.084, "formation_energy_eV_per_atom": -0.519, "density_g_per_cm3": 10.17, "volume_Å3_per_atom": 13.26, "volume_above_vegards_law_percent": 0.1, "mean_nearest_neighbour_distances_Å": {"Ni–Hf": 2.65, "Ni–Ta": 2.56}}, "structure": {"cell": {"a": 5.964}, "sites": [["Ni", "8c", 0.25, 0.25, 0.25], [{"Hf": 0.25, "Ta": 0.75}, "4a", 0, 0, 0], ["Al", "4b", 0.5, 0.5, 0.5]], "relaxed_in": "r²SCAN", "starting_structure": "one between the relaxed Ni2HfAl and Ni2TaAl, both begun in the structure of Ni2HfAl, which is a calculated one from the Materials Project"}, "ground_state": {"method": "r²SCAN", "program": "dft", "energy_above_hull_meV_per_atom": 10}, "notes_on_the_results": {"notes": ["Among measured and predicted phases the hull is of Ni2TaAl (P6_3/mmc) and Ni2HfAl (P6_3/mmc), and lies 14 meV per atom below the end members in this structure, from which the mixing energy is taken.", "The mixing energy takes the end members on the cell's own k-points, and would be −3.7 meV per atom with them on their usual meshes. In our tests on small cells of metals, the k-points left errors of up to 4 meV per atom in the mixing energy.", "The structure is the supercell's average, in Ni2HfAl's symmetry, and the atoms lie up to 0.13 Å from its sites. A learned potential took the relaxation's first steps, and DFT finished it.", "The formation energy is relative to ferromagnetic fcc Ni, bcc Ta, hcp Hf and fcc Al."]}, "run_times": {"this_property": ["r²SCAN single point, 15 runs: from 3 s (4 atoms, 6×6×6 k-mesh, spin-polarised) to 17 s (8 atoms, 256 k-points, spin-polarised, light settings) on 4 vCPUs, summing to 1.8 min.", "r²SCAN relaxation, 2 runs (4 atoms): 4 s (9×9×9 k-mesh, 3 steps) and 7 s (16×16×16 k-mesh, 4 steps) on 4 vCPUs.", "r²SCAN single point with band energies (4 atoms, 9×9×9 k-mesh, bands at 132 k-points): 6 s on 4 vCPUs (Intel Xeon 6975P-C).", "r²SCAN single point with density of states (4 atoms, 14×14×14 k-mesh): 5 s on 4 vCPUs (AMD EPYC 9R45).", "r²SCAN+SOC single point with density of states (4 atoms, 14×14×14 k-mesh): 17 s on 4 vCPUs (Intel Xeon 6975P-C).", "The learned potential PET-OMat, first guess at the structure, which DFT may not use (4 atoms): 8 s on 4 vCPUs (AMD EPYC).", "r²SCAN single point, 13 runs: from 5 s (4 atoms, 9×9×9 k-mesh, light settings) to 20 s (8 atoms, 432 k-points, spin-polarised, light settings) on 4 vCPUs (AMD EPYC), summing to 1.9 min.", "r²SCAN single point (64 atoms, 5×5×5 k-mesh): 3.8 min on 16 vCPUs (AMD EPYC).", "r²SCAN relaxation, 2 runs (4 atoms, 5 steps): 8 s (9×9×9 k-mesh) and 15 s (16×16×16 k-mesh) on 4 vCPUs (AMD EPYC).", "r²SCAN relaxation (64 atoms, 4×4×4 k-mesh, 5 steps): 4.9 min on 16 vCPUs (AMD EPYC).", "r²SCAN single point with band energies (4 atoms, 1,024 k-points, bands at 145 k-points): 8 s on 4 vCPUs (AMD EPYC).", "The learned potential PET-MAD, relaxations of the shaken end members, with the choice of their supercell (64 atoms): 38 s on 4 vCPUs (AMD EPYC).", "icet and the learned potential PET-MAD, search for a special quasirandom structure, and its relaxation to start DFT from (64 atoms): 24 s on 4 vCPUs (AMD EPYC).", "Together these used 2.7 vCPU-hours.", "Of these, the runs added for a random alloy's supercell (methods run: r²SCAN, a learned potential) used 2.7 vCPU-hours.", "A calculation may also rest on runs that weren't added for it.", "Its runs, timed or not, include those on its pure end members."]}}